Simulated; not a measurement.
{"series": "Ru(CH3)F4* + H* → RuF4* + CH4*, on the clean faces of conductors", "what_changes": "the face", "about": "These values are gathered from the members' own records, and the series may have further members that aren't given here. A pair of members is compared in the methods that have both. The methods disagree on it if two put it in opposite orders, each by more than any stated margin, and it's otherwise too close to tell if one is within that margin. Signs are counted likewise. A percentage is null where the mean size is within the margin. Agreement between methods doesn't show that they're right.", "quantities": [{"quantity": "the reaction's energy, in eV", "methods_and_checks": ["Plane-wave PAW DFT. rev-vdW-DF2 made the structures and vibrations, from starts that learned potentials proposed, and r²SCAN+rVV10, optB88-vdW and RPBE are single points on those structures. optB88-vdW is close kin to rev-vdW-DF2, so their agreement shows little, and RPBE has no dispersion, so it binds large fragments too weakly. A star marks what is adsorbed. Each fragment is alone in its cell on a clean face, where a film that grows is crowded and rough. Energies are electronic, with no zero-point energy unless they say so. Against 9 binding energies of H, O and small molecules on Ru, Rh and Ir, derived from measurements, the mean absolute error was 0.33 eV (29% of the mean size) in rev-vdW-DF2, 0.49 (43%) in r²SCAN+rVV10, 0.33 (29%) in optB88-vdW and 0.29 (25%) in RPBE. In rev-vdW-DF2, all of them were too strong. RPBE's error is mostly that of NH₃ and two alkanes, which it binds too weakly or not at all. In rev-vdW-DF2, 7 differences between them of over 0.2 eV (0.61 on average) were 25% off, and 100% had the right sign. So rev-vdW-DF2 missed our pass mark (0.2 eV and 25%, with differences under 50% off and 85% right in sign). Trends between faces are barely tested. No measured case had a halogen, a precursor or a large ligand, or was on Mo or a compound. In all 26 whole reactions that were checked against tabulated enthalpies (of metal halides, carbonyls and RuO₄), all four methods put the way from the gaseous precursor to the film too far uphill, by a mean 1.6 to 1.9 eV a molecule (47% to 57% of the mean size). Their spread doesn't show this error, and how it's shared among the steps is unknown."], "members": [{"member": "Ru(0001)", "rev-vdW-DF2": 0.1, "r²SCAN+rVV10": 0.16, "optB88-vdW": -0.14, "RPBE": -0.26}, {"member": "RuAl(100)", "rev-vdW-DF2": -0.31, "r²SCAN+rVV10": -0.47, "optB88-vdW": -0.25, "RPBE": -0.43}, {"member": "RuAl(110)", "note": "RuF4* has a moment, but r²SCAN+rVV10 would make the whole slab a magnet. So that method ran without spin, and its energy includes rev-vdW-DF2's change with spin, of -0.00 eV.", "rev-vdW-DF2": -0.26, "r²SCAN+rVV10": -0.09, "optB88-vdW": -0.32, "RPBE": -0.44}], "agreement": {"margin": 0.05, "all methods but RPBE": {"on_each_member's_sign": {"agree": 2, "disagree": 1}, "on_each_pair's_order": {"agree": 2, "disagree": 1}}, "all methods": {"on_each_member's_sign": {"agree": 2, "disagree": 1}, "on_each_pair's_order": {"agree": 2, "disagree": 1}}, "r²SCAN+rVV10 against rev-vdW-DF2": {"on_each_member's_sign": {"agree": 3, "disagree": 0}, "on_each_pair's_order": {"agree": 2, "disagree": 0, "too_close_to_tell": 1}, "mean_difference": 0.0233, "mean_absolute_difference_as_percent_of_the_mean_size": 58.2, "mean_absolute_difference_in_changes_between_members_as_percent_of_their_mean_size": 80.5}, "optB88-vdW against rev-vdW-DF2": {"on_each_member's_sign": {"agree": 2, "disagree": 1}, "on_each_pair's_order": {"agree": 2, "disagree": 0, "too_close_to_tell": 1}, "mean_difference": -0.08, "mean_absolute_difference_as_percent_of_the_mean_size": 53.7, "mean_absolute_difference_in_changes_between_members_as_percent_of_their_mean_size": 73.2}, "RPBE against rev-vdW-DF2": {"on_each_member's_sign": {"agree": 2, "disagree": 1}, "on_each_pair's_order": {"agree": 2, "disagree": 0, "too_close_to_tell": 1}, "mean_difference": -0.22, "mean_absolute_difference_as_percent_of_the_mean_size": 98.5, "mean_absolute_difference_in_changes_between_members_as_percent_of_their_mean_size": 58.5}}}, {"quantity": "the barrier, as the rise from the reactants to the highest of them, the top and the products, in eV", "methods_and_checks": ["Plane-wave PAW DFT. rev-vdW-DF2 made the structures and vibrations, from starts that learned potentials proposed, and r²SCAN+rVV10, optB88-vdW and RPBE are single points on those structures. optB88-vdW is close kin to rev-vdW-DF2, so their agreement shows little, and RPBE has no dispersion, so it binds large fragments too weakly. A star marks what is adsorbed. Each fragment is alone in its cell on a clean face, where a film that grows is crowded and rough. Energies are electronic, with no zero-point energy unless they say so. Against 15 barriers of small molecules on Ru, Rh, Ir and NiAl, derived from measurements (three are those of functionals that match molecular beams, one of them RPBE), the mean absolute error was 0.41 eV (46% of the mean size) in rev-vdW-DF2, 0.50 (55%) in r²SCAN+rVV10, 0.35 (39%) in optB88-vdW and 0.16 (18%) in RPBE. On average rev-vdW-DF2 put the 7 from the gas 0.56 eV (77%) too low, the 5 splittings on the surface 0.29 eV (31%) too low and the 3 recombinations 0.28 eV (22%) too high. In rev-vdW-DF2, 29 differences between them of over 0.2 eV (0.87 on average) were 58% off, and 86% had the right sign. So rev-vdW-DF2 missed our pass mark (0.2 eV and 25%, with differences under 50% off and 85% right in sign). RPBE met it. Trends between faces are barely tested. No measured case had a halogen, a precursor or a large ligand, or was on Mo or a silicide. In all 26 whole reactions that were checked against tabulated enthalpies (of metal halides, carbonyls and RuO₄), all four methods put the way from the gaseous precursor to the film too far uphill, by a mean 1.6 to 1.9 eV a molecule (47% to 57% of the mean size). Their spread doesn't show this error, and how it's shared among the steps is unknown."], "members": [{"member": "Ru(0001)", "rev-vdW-DF2": 1.38, "r²SCAN+rVV10": 1.48, "optB88-vdW": 1.24, "RPBE": 1.29}, {"member": "RuAl(100)", "rev-vdW-DF2": 1.37, "r²SCAN+rVV10": 1.28, "optB88-vdW": 1.52, "RPBE": 1.46}, {"member": "RuAl(110)", "note": "On the lowest proposed path DFT found no saddle, and its start relaxed straight to the products. RuF4* has a moment, but r²SCAN+rVV10 would make the whole slab a magnet. So that method ran without spin, and its energy includes rev-vdW-DF2's change with spin, of -0.00 eV. ", "rev-vdW-DF2": 1.24, "r²SCAN+rVV10": 1.38, "optB88-vdW": 1.2, "RPBE": 1.18}], "agreement": {"margin": 0.05, "all methods but RPBE": {"on_each_member's_sign": {"agree": 3, "disagree": 0}, "on_each_pair's_order": {"agree": 0, "disagree": 2, "too_close_to_tell": 1}}, "all methods": {"on_each_member's_sign": {"agree": 3, "disagree": 0}, "on_each_pair's_order": {"agree": 0, "disagree": 2, "too_close_to_tell": 1}}, "r²SCAN+rVV10 against rev-vdW-DF2": {"on_each_member's_sign": {"agree": 3, "disagree": 0}, "on_each_pair's_order": {"agree": 1, "disagree": 1, "too_close_to_tell": 1}, "mean_difference": 0.05, "mean_absolute_difference_as_percent_of_the_mean_size": 8.3, "mean_absolute_difference_in_changes_between_members_as_percent_of_their_mean_size": 164.3}, "optB88-vdW against rev-vdW-DF2": {"on_each_member's_sign": {"agree": 3, "disagree": 0}, "on_each_pair's_order": {"agree": 1, "disagree": 0, "too_close_to_tell": 2}, "mean_difference": -0.01, "mean_absolute_difference_as_percent_of_the_mean_size": 8.3, "mean_absolute_difference_in_changes_between_members_as_percent_of_their_mean_size": 207.1}, "RPBE against rev-vdW-DF2": {"on_each_member's_sign": {"agree": 3, "disagree": 0}, "on_each_pair's_order": {"agree": 2, "disagree": 0, "too_close_to_tell": 1}, "mean_difference": -0.02, "mean_absolute_difference_as_percent_of_the_mean_size": 6.0, "mean_absolute_difference_in_changes_between_members_as_percent_of_their_mean_size": 128.6}}}]}